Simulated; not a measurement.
{"pair": "Rb–I", "atomic_numbers": [37, 53], "series": ["Short-range repulsion between Rb and another atom", "Short-range repulsion between I and another atom"], "about": "The energy of two neutral atoms as they're pushed together, over that of the separate atoms in the same method. It sets how an ion scatters and slows in plasma etching, sputtering and implantation. Each value is that of the lowest electronic state found with the nuclei at rest. A real collision can be too fast to stay in that state, and can eject electrons, and in a solid the neighbours change the last few eV.", "method": "All-electron calculations in PySCF, spin-unrestricted, with scalar relativity (spin-free X2C), Gaussian nuclei, density fitting and no spin–orbit coupling. The basis is Dyall's uncontracted all-electron triple-zeta one, to which we added even-tempered diffuse functions, and d and f functions in its gaps. It has no counterpoise correction. Of the functionals, r²SCAN is the main one, and only ωB97M-V has a term for dispersion.", "search": "At each distance r²SCAN searched the spins and the numbers of filled σ, π, δ and φ orbitals, in the like double-zeta basis, with real orbitals and the symmetry C2v. It moved one electron at a time, tried the neighbouring distances' configurations and orbitals, and tried opposite spins on the two atoms. The other methods ranked up to twelve of its configurations within 2 eV of its lowest, in that basis. Its own lowest few and each of theirs were then run in the triple-zeta basis, where each method gives its lowest. They all start from r²SCAN's orbitals, so they can miss a state that it puts higher or lacks, as where Hartree–Fock would part the two spins further, or slide into another of the same symmetry. No solution's stability was tested, so one may be a saddle point, and too high. For each free atom, up to eight within 2 eV were run in every method. A d-block atom was also run from every high-spin filling of its s and d orbitals, and of their hybrids. Under about 100 eV, Hartree–Fock then made a like search of its own for the pair, and gives the lower of its two results. MP2 and CCSD(T) weren't run on that search's states.", "correlated_methods": "CCSD(T) is unrestricted MP2 in the triple-zeta basis, plus the difference between CCSD(T) and MP2 in the double-zeta one, without its highest empty orbitals. For the pair it's the lowest over the configurations that are lowest in r²SCAN, ωB97M-V or MP2. A run with an amplitude over 0.6 has broken down, and isn't counted, for the pair or for an atom. CCSD(T) also needs the same Hartree–Fock determinant in both bases. So under 100 eV it isn't given where a jump in the difference between their MP2 correlation energies suggests otherwise, as at about 0.2% of points. MP2 and CCSD(T) correlate the outer 26 of the 90 electrons, and are given only at distances where a gap still lies between those and the rest. In MP2 tests of four heavy pairs that freeze shallow shells, that raised the repulsion by up to 4% at 20 to 110 eV, and by up to 16% at a few eV.", "formulas": "ZBL, Kr–C and Molière aren't calculations of this pair. They're the general screened Coulomb formulas that simulators of sputtering and implantation use, with the last two on Firsov's screening length, as in SDTrimSP's manual (Mutzke et al., report IPP 2019-02).", "numerical_checks": "A sample of 89 pairs was searched again, about twice as widely. Atoms with open d shells are the hardest to search, and there is one such atom in 39 of those pairs, and two in 14. Of the sample's 1845 distances, the second search was over 0.05 eV lower at 5 (at worst by 0.08 eV, for Mg–La at 2.2 Å, or 4% of its energy of 2.11 eV), and the first at 4 (at worst by 0.12 eV, for Br–Zr at 2 Å, or 7.1% of its energy of -1.67 eV). At 24 test geometries of 12 pairs, a much finer grid, exact integrals on the same density, and dropping fewer nearly dependent functions each moved r²SCAN's repulsion by at most 0.004 eV, and at most 0.7%.", "lab_check": "This sort of pair hasn't been checked against measurements, which we have only for pairs of noble gases. Pairs of noble gases missed our check against 26 curves of 14 pairs, which were fitted to the scattering of fast beams between 1954 and 1974, and mostly come from one review (Leonas, Sov. Phys. Usp. 15, 266 (1973)). At the middles of those curves, from 0.4 to 78 eV, r²SCAN's closest approach is off by a mean 5.4% (the mark was 5%, the signed mean is +3.7% and the worst 13%), CCSD(T)'s by 5.4% and the ZBL formula's by 9.7%. In its changes between pairs, of a mean 0.61 Å, r²SCAN is off by 21% (the mark was a third), with the right sign in 219 of the 222 over 0.1 Å.", "free_atoms_in_r²SCAN": {"Rb": {"spin": 1, "highest_filled_level_eV": -2.49}, "I": {"spin": 1, "highest_filled_level_eV": -7.0}}, "energies_eV": [{"distance_Å": 0.3, "r²SCAN": 11403.7, "LDA": 11375.3, "PBE0": 11396.8, "ωB97M-V": 11403.5, "Hartree–Fock": 11418.6, "ZBL": 11773.7, "Kr–C": 11115.7, "Molière": 11851.7}, {"distance_Å": 0.35, "r²SCAN": 7810.0, "LDA": 7786.1, "PBE0": 7805.6, "ωB97M-V": 7811.2, "Hartree–Fock": 7829.7, "ZBL": 7873.0, "Kr–C": 7416.1, "Molière": 8278.2}, {"distance_Å": 0.4, "r²SCAN": 5388.3, "LDA": 5368.5, "PBE0": 5384.6, "ωB97M-V": 5388.8, "Hartree–Fock": 5404.2, "MP2": 5397.7, "CCSD(T)": 5398.8, "ZBL": 5449.8, "Kr–C": 5109.9, "Molière": 5961.5}, {"distance_Å": 0.45, "r²SCAN": 3831.0, "LDA": 3814.2, "PBE0": 3828.5, "ωB97M-V": 3832.1, "Hartree–Fock": 3847.4, "MP2": 3839.9, "CCSD(T)": 3841.1, "ZBL": 3878.1, "Kr–C": 3613.8, "Molière": 4387.3}, {"distance_Å": 0.5, "r²SCAN": 2824.9, "LDA": 2811.5, "PBE0": 2823.0, "ωB97M-V": 2826.4, "Hartree–Fock": 2837.3, "MP2": 2832.4, "CCSD(T)": 2833.2, "ZBL": 2822.4, "Kr–C": 2611.5, "Molière": 3280.7}, {"distance_Å": 0.6, "r²SCAN": 1647.3, "LDA": 1636.5, "PBE0": 1645.6, "ωB97M-V": 1648.6, "Hartree–Fock": 1658.9, "MP2": 1652.3, "CCSD(T)": 1653.4, "ZBL": 1575.2, "Kr–C": 1436.3, "Molière": 1897.5}, {"distance_Å": 0.7, "r²SCAN": 991.5, "LDA": 982.9, "PBE0": 990.4, "ωB97M-V": 992.9, "Hartree–Fock": 1002.3, "MP2": 995.8, "CCSD(T)": 997.0, "ZBL": 926.6, "Kr–C": 832.9, "Molière": 1132.3}, {"distance_Å": 0.8, "r²SCAN": 604.0, "LDA": 597.4, "PBE0": 603.2, "ωB97M-V": 605.2, "Hartree–Fock": 612.2, "MP2": 606.7, "CCSD(T)": 607.8, "ZBL": 566.8, "Kr–C": 502.0, "Molière": 690.4}, {"distance_Å": 0.9, "r²SCAN": 383.6, "LDA": 378.5, "PBE0": 383.1, "ωB97M-V": 384.6, "Hartree–Fock": 390.2, "MP2": 385.3, "CCSD(T)": 386.4, "ZBL": 357.5, "Kr–C": 311.3, "Molière": 427.8}, {"distance_Å": 1.0, "r²SCAN": 255.1, "LDA": 250.9, "PBE0": 254.7, "ωB97M-V": 256.0, "Hartree–Fock": 260.9, "MP2": 256.3, "CCSD(T)": 257.3, "ZBL": 231.3, "Kr–C": 197.2, "Molière": 268.5}, {"distance_Å": 1.1, "r²SCAN": 175.5, "LDA": 171.8, "PBE0": 175.1, "ωB97M-V": 176.3, "Hartree–Fock": 180.7, "MP2": 176.4, "CCSD(T)": 177.3, "ZBL": 153.0, "Kr–C": 126.9, "Molière": 170.2}, {"distance_Å": 1.2, "r²SCAN": 123.0, "LDA": 119.8, "PBE0": 122.7, "ωB97M-V": 123.7, "Hartree–Fock": 127.5, "MP2": 123.7, "CCSD(T)": 124.5, "ZBL": 103.3, "Kr–C": 82.66, "Molière": 108.8}, {"distance_Å": 1.3, "r²SCAN": 86.59, "LDA": 83.84, "PBE0": 86.4, "ωB97M-V": 87.39, "Hartree–Fock": 90.69, "MP2": 87.18, "CCSD(T)": 87.94, "ZBL": 70.94, "Kr–C": 54.37, "Molière": 70.01}, {"distance_Å": 1.4, "r²SCAN": 61.46, "LDA": 58.69, "PBE0": 61.18, "ωB97M-V": 61.7, "Hartree–Fock": 65.18, "MP2": 61.35, "CCSD(T)": 62.04, "ZBL": 49.54, "Kr–C": 36.03, "Molière": 45.33}, {"distance_Å": 1.5, "r²SCAN": 43.85, "LDA": 41.29, "PBE0": 43.47, "ωB97M-V": 43.91, "Hartree–Fock": 47.09, "MP2": 43.59, "CCSD(T)": 44.22, "ZBL": 35.12, "Kr–C": 24.03, "Molière": 29.5}, {"distance_Å": 1.6, "r²SCAN": 31.56, "LDA": 29.33, "PBE0": 31.24, "ωB97M-V": 31.63, "Hartree–Fock": 34.52, "MP2": 31.35, "CCSD(T)": 31.93, "ZBL": 25.23, "Kr–C": 16.1, "Molière": 19.28}, {"distance_Å": 1.8, "r²SCAN": 16.11, "LDA": 14.48, "PBE0": 15.94, "ωB97M-V": 16.31, "Hartree–Fock": 18.84, "MP2": 16.14, "CCSD(T)": 16.64, "ZBL": 13.5, "Kr–C": 7.327, "Molière": 8.333}, {"distance_Å": 2.0, "r²SCAN": 7.2, "LDA": 5.993, "PBE0": 7.107, "ωB97M-V": 7.366, "Hartree–Fock": 9.519, "MP2": 7.279, "CCSD(T)": 7.705, "ZBL": 7.513, "Kr–C": 3.378, "Molière": 3.646}, {"distance_Å": 2.2, "r²SCAN": 2.066, "LDA": 1.163, "PBE0": 2.018, "ωB97M-V": 2.158, "Hartree–Fock": 3.921, "MP2": 2.099, "CCSD(T)": 2.451, "ZBL": 4.31, "Kr–C": 1.574, "Molière": 1.612}, {"distance_Å": 2.4, "r²SCAN": -0.828, "LDA": -1.495, "PBE0": -0.831, "ωB97M-V": -0.779, "Hartree–Fock": 0.683, "MP2": -0.821, "CCSD(T)": -0.53, "ZBL": 2.531, "Kr–C": 0.739, "Molière": 0.718}, {"distance_Å": 2.6, "r²SCAN": -2.392, "LDA": -2.881, "PBE0": -2.356, "ωB97M-V": -2.363, "Hartree–Fock": -1.12, "MP2": -2.39, "CCSD(T)": -2.146, "ZBL": 1.513, "Kr–C": 0.35, "Molière": 0.322}], "closest_approach": {"about": "The turning point of a head-on collision with that energy in the centre-of-mass frame, by interpolating each method's energies.", "values": [{"energy_eV": 1, "distance_Å": {"r²SCAN": 2.261, "LDA": 2.209, "PBE0": 2.259, "ωB97M-V": 2.265, "Hartree–Fock": 2.375, "MP2": 2.262, "CCSD(T)": 2.283, "ZBL": 2.765, "Kr–C": 2.32, "Molière": 2.318}, "formulas'_errors_in_%_of_r²SCAN's_distance": {"ZBL": 22.3, "Kr–C": 2.6, "Molière": 2.5}, "of_the_methods_but_Hartree–Fock": {"spread_in_%_of_r²SCAN's_distance": 3.2, "against_ZBL": "all stop the atoms closer together"}}, {"energy_eV": 3, "distance_Å": {"r²SCAN": 2.154, "LDA": 2.11, "PBE0": 2.151, "ωB97M-V": 2.159, "Hartree–Fock": 2.247, "MP2": 2.156, "CCSD(T)": 2.173, "ZBL": 2.335, "Kr–C": 2.031, "Molière": 2.048}, "formulas'_errors_in_%_of_r²SCAN's_distance": {"ZBL": 8.4, "Kr–C": -5.7, "Molière": -4.9}, "of_the_methods_but_Hartree–Fock": {"spread_in_%_of_r²SCAN's_distance": 2.9, "against_ZBL": "all stop the atoms closer together"}}, {"energy_eV": 10, "distance_Å": {"r²SCAN": 1.925, "LDA": 1.892, "PBE0": 1.922, "ωB97M-V": 1.929, "Hartree–Fock": 1.987, "MP2": 1.926, "CCSD(T)": 1.938, "ZBL": 1.901, "Kr–C": 1.721, "Molière": 1.756}, "formulas'_errors_in_%_of_r²SCAN's_distance": {"ZBL": -1.2, "Kr–C": -10.6, "Molière": -8.7}, "of_the_methods_but_Hartree–Fock": {"spread_in_%_of_r²SCAN's_distance": 2.4, "against_ZBL": "they disagree on the sign"}}, {"energy_eV": 30, "distance_Å": {"r²SCAN": 1.615, "LDA": 1.593, "PBE0": 1.612, "ωB97M-V": 1.616, "Hartree–Fock": 1.646, "MP2": 1.613, "CCSD(T)": 1.619, "ZBL": 1.547, "Kr–C": 1.445, "Molière": 1.496}, "formulas'_errors_in_%_of_r²SCAN's_distance": {"ZBL": -4.2, "Kr–C": -10.5, "Molière": -7.4}, "of_the_methods_but_Hartree–Fock": {"spread_in_%_of_r²SCAN's_distance": 1.6, "against_ZBL": "all stop the atoms farther apart"}}, {"energy_eV": 100, "distance_Å": {"r²SCAN": 1.259, "LDA": 1.251, "PBE0": 1.258, "ωB97M-V": 1.261, "Hartree–Fock": 1.271, "MP2": 1.261, "CCSD(T)": 1.263, "ZBL": 1.208, "Kr–C": 1.155, "Molière": 1.219}, "formulas'_errors_in_%_of_r²SCAN's_distance": {"ZBL": -4.0, "Kr–C": -8.2, "Molière": -3.2}, "of_the_methods_but_Hartree–Fock": {"spread_in_%_of_r²SCAN's_distance": 1.0, "against_ZBL": "all stop the atoms farther apart"}}, {"energy_eV": 300, "distance_Å": {"r²SCAN": 0.959, "LDA": 0.955, "PBE0": 0.959, "ωB97M-V": 0.96, "Hartree–Fock": 0.964, "MP2": 0.96, "CCSD(T)": 0.961, "ZBL": 0.94, "Kr–C": 0.908, "Molière": 0.976}, "formulas'_errors_in_%_of_r²SCAN's_distance": {"ZBL": -2.0, "Kr–C": -5.3, "Molière": 1.8}, "of_the_methods_but_Hartree–Fock": {"spread_in_%_of_r²SCAN's_distance": 0.6, "against_ZBL": "all stop the atoms farther apart"}}, {"energy_eV": 1000, "distance_Å": {"r²SCAN": 0.698, "LDA": 0.697, "PBE0": 0.698, "ωB97M-V": 0.699, "Hartree–Fock": 0.7, "MP2": 0.699, "CCSD(T)": 0.699, "ZBL": 0.685, "Kr–C": 0.666, "Molière": 0.725}, "formulas'_errors_in_%_of_r²SCAN's_distance": {"ZBL": -1.9, "Kr–C": -4.7, "Molière": 3.8}, "of_the_methods_but_Hartree–Fock": {"spread_in_%_of_r²SCAN's_distance": 0.4, "against_ZBL": "all stop the atoms farther apart"}}, {"energy_eV": 3000, "distance_Å": {"r²SCAN": 0.4898, "LDA": 0.489, "PBE0": 0.4897, "ωB97M-V": 0.4899, "Hartree–Fock": 0.4905, "MP2": 0.4902, "CCSD(T)": 0.4903, "ZBL": 0.4901, "Kr–C": 0.4783, "Molière": 0.516}, "formulas'_errors_in_%_of_r²SCAN's_distance": {"ZBL": 0.1, "Kr–C": -2.3, "Molière": 5.3}, "of_the_methods_but_Hartree–Fock": {"spread_in_%_of_r²SCAN's_distance": 0.3, "against_ZBL": "they disagree on the sign"}}]}, "momentum_transfer_cross_section": {"about": "The classical scattering integral of 1 − cos θ over the impact area, at that energy in the centre-of-mass frame, by our own quadrature. A calculated curve counts only where it's positive, so the pair's attraction is left out. The nuclear stopping is the energy that the moving atom loses to one at rest, integrated over the impact area, and so is that area times half its loss in a head-on collision. It's for the elements' mean masses, and leaves out electronic stopping.", "values": [{"energy_eV": 100, "area_Å²": {"r²SCAN": 5.89, "LDA": 5.78, "PBE0": 5.88, "ωB97M-V": 5.9, "Hartree–Fock": 6.03, "MP2": 5.89, "CCSD(T)": 5.91, "ZBL": 5.31, "Kr–C": 4.81, "Molière": 5.28}, "formulas'_errors_in_%_of_r²SCAN's_area": {"ZBL": -9.7, "Kr–C": -18.4, "Molière": -10.4}, "nuclear_stopping": {"Rb on I": {"energy_in_the_laboratory_eV": 167, "eV_Å²": {"r²SCAN": 474.0, "ZBL": 428.0}}, "I on Rb": {"energy_in_the_laboratory_eV": 248, "eV_Å²": {"r²SCAN": 704.0, "ZBL": 635.0}}}}, {"energy_eV": 300, "area_Å²": {"r²SCAN": 3.51, "LDA": 3.48, "PBE0": 3.51, "ωB97M-V": 3.52, "Hartree–Fock": 3.55, "MP2": 3.52, "CCSD(T)": 3.53, "ZBL": 3.28, "Kr–C": 3.05, "Molière": 3.48}, "formulas'_errors_in_%_of_r²SCAN's_area": {"ZBL": -6.4, "Kr–C": -12.9, "Molière": -0.8}, "nuclear_stopping": {"Rb on I": {"energy_in_the_laboratory_eV": 502, "eV_Å²": {"r²SCAN": 847.0, "ZBL": 793.0}}, "I on Rb": {"energy_in_the_laboratory_eV": 745, "eV_Å²": {"r²SCAN": 1260.0, "ZBL": 1180.0}}}}, {"energy_eV": 1000, "area_Å²": {"r²SCAN": 1.87, "LDA": 1.86, "PBE0": 1.87, "ωB97M-V": 1.88, "Hartree–Fock": 1.89, "MP2": 1.88, "CCSD(T)": 1.88, "ZBL": 1.81, "Kr–C": 1.7, "Molière": 2.01}, "formulas'_errors_in_%_of_r²SCAN's_area": {"ZBL": -3.6, "Kr–C": -9.1, "Molière": 7.2}, "nuclear_stopping": {"Rb on I": {"energy_in_the_laboratory_eV": 1673, "eV_Å²": {"r²SCAN": 1510.0, "ZBL": 1450.0}}, "I on Rb": {"energy_in_the_laboratory_eV": 2485, "eV_Å²": {"r²SCAN": 2240.0, "ZBL": 2160.0}}}}, {"energy_eV": 3000, "area_Å²": {"r²SCAN": 0.982, "LDA": 0.979, "PBE0": 0.982, "ωB97M-V": 0.983, "Hartree–Fock": 0.986, "MP2": 0.984, "CCSD(T)": 0.985, "ZBL": 0.963, "Kr–C": 0.914, "Molière": 1.08}, "formulas'_errors_in_%_of_r²SCAN's_area": {"ZBL": -1.9, "Kr–C": -6.9, "Molière": 10.0}, "nuclear_stopping": {"Rb on I": {"energy_in_the_laboratory_eV": 5020, "eV_Å²": {"r²SCAN": 2370.0, "ZBL": 2330.0}}, "I on Rb": {"energy_in_the_laboratory_eV": 7454, "eV_Å²": {"r²SCAN": 3520.0, "ZBL": 3450.0}}}}]}, "electronic_states": {"about": "In r²SCAN. The screening is the energy as a share of the bare nuclei's repulsion. The spin is the excess of electrons with one spin over those with the other, or 2S. Where S² is well over S(S + 1), the determinant mixes several spin states, and its spin needn't be the true ground state's. Other methods' spins are given where their lowest configuration's differs. A dipole is positive if the second atom's end is. The next configuration's energy is over the lowest's, and is given only where one that was run lies within 1 eV. It has to differ in its numbers of σ, π, δ or φ electrons, or of doubly filled orbitals.", "values": [{"distance_Å": 0.3, "screening": 0.121, "electrons": "32 σ, 38 π, 16 δ, 4 φ", "spin": 2, "S²": 2.02, "highest_filled_level_eV": -4.01, "dipole_D": -1.93, "starts_tried": 21}, {"distance_Å": 0.35, "screening": 0.0968, "electrons": "32 σ, 38 π, 16 δ, 4 φ", "spin": 2, "S²": 2.01, "highest_filled_level_eV": -3.62, "dipole_D": -2.86, "starts_tried": 26}, {"distance_Å": 0.4, "screening": 0.0763, "electrons": "34 σ, 36 π, 16 δ, 4 φ", "spin": 0, "S²": 0.0, "highest_filled_level_eV": -2.84, "dipole_D": -1.9, "next_configuration_eV": 0.67, "starts_tried": 19}, {"distance_Å": 0.45, "screening": 0.0611, "electrons": "36 σ, 36 π, 14 δ, 4 φ", "spin": 2, "S²": 2.0, "highest_filled_level_eV": -3.45, "dipole_D": 1.04, "starts_tried": 30}, {"distance_Å": 0.5, "screening": 0.05, "electrons": "36 σ, 38 π, 14 δ, 2 φ", "spin": 6, "S²": 12.01, "highest_filled_level_eV": -4.51, "dipole_D": -2.2, "spin_in_other_methods": {"LDA": 4, "ωB97M-V": 4}, "next_configuration_eV": 0.21, "starts_tried": 25}, {"distance_Å": 0.6, "screening": 0.035, "electrons": "36 σ, 40 π, 14 δ", "spin": 2, "S²": 2.01, "highest_filled_level_eV": -4.39, "dipole_D": -2.19, "next_configuration_eV": 0.49, "starts_tried": 23}, {"distance_Å": 0.7, "screening": 0.0246, "electrons": "36 σ, 40 π, 14 δ", "spin": 2, "S²": 2.0, "highest_filled_level_eV": -3.94, "dipole_D": -2.28, "next_configuration_eV": 0.79, "starts_tried": 20}, {"distance_Å": 0.8, "screening": 0.0171, "electrons": "36 σ, 40 π, 14 δ", "spin": 2, "S²": 2.0, "highest_filled_level_eV": -3.38, "dipole_D": -1.89, "next_configuration_eV": 0.74, "starts_tried": 20}, {"distance_Å": 0.9, "screening": 0.0122, "electrons": "36 σ, 40 π, 14 δ", "spin": 2, "S²": 2.0, "highest_filled_level_eV": -3.06, "dipole_D": -1.88, "next_configuration_eV": 0.7, "starts_tried": 16}, {"distance_Å": 1.0, "screening": 0.00904, "electrons": "36 σ, 40 π, 14 δ", "spin": 2, "S²": 2.0, "highest_filled_level_eV": -2.72, "dipole_D": -2.04, "next_configuration_eV": 0.65, "starts_tried": 17}, {"distance_Å": 1.1, "screening": 0.00684, "electrons": "36 σ, 40 π, 14 δ", "spin": 2, "S²": 2.0, "highest_filled_level_eV": -2.34, "dipole_D": -2.1, "next_configuration_eV": 0.58, "starts_tried": 17}, {"distance_Å": 1.2, "screening": 0.00523, "electrons": "37 σ, 40 π, 13 δ", "spin": 2, "S²": 2.0, "highest_filled_level_eV": -2.89, "dipole_D": 0.17, "next_configuration_eV": 0.07, "starts_tried": 18}, {"distance_Å": 1.3, "screening": 0.00399, "electrons": "37 σ, 40 π, 13 δ", "spin": 2, "S²": 2.0, "highest_filled_level_eV": -2.94, "dipole_D": -0.14, "next_configuration_eV": 0.88, "starts_tried": 17}, {"distance_Å": 1.4, "screening": 0.00305, "electrons": "37 σ, 40 π, 13 δ", "spin": 2, "S²": 2.0, "highest_filled_level_eV": -2.48, "dipole_D": -0.33, "spin_in_other_methods": {"LDA": 0, "PBE0": 0, "ωB97M-V": 0, "MP2": 0, "CCSD(T)": 0}, "next_configuration_eV": 0.17, "starts_tried": 17}, {"distance_Å": 1.5, "screening": 0.00233, "electrons": "38 σ, 40 π, 12 δ", "spin": 0, "S²": 0.0, "highest_filled_level_eV": -3.08, "dipole_D": 0.61, "next_configuration_eV": 0.39, "starts_tried": 12}, {"distance_Å": 1.6, "screening": 0.00179, "electrons": "38 σ, 40 π, 12 δ", "spin": 0, "S²": 0.0, "highest_filled_level_eV": -3.08, "dipole_D": 0.28, "next_configuration_eV": 0.58, "starts_tried": 12}, {"distance_Å": 1.8, "screening": 0.00103, "electrons": "38 σ, 40 π, 12 δ", "spin": 0, "S²": 0.0, "highest_filled_level_eV": -2.95, "dipole_D": -2.09, "next_configuration_eV": 0.83, "starts_tried": 12}, {"distance_Å": 2.0, "screening": 0.00051, "electrons": "38 σ, 40 π, 12 δ", "spin": 0, "S²": 0.0, "highest_filled_level_eV": -3.39, "dipole_D": -4.67, "starts_tried": 8}, {"distance_Å": 2.2, "screening": 0.000161, "electrons": "38 σ, 40 π, 12 δ", "spin": 0, "S²": 0.0, "highest_filled_level_eV": -4.06, "dipole_D": -6.25, "starts_tried": 5}, {"distance_Å": 2.4, "screening": -7.04e-05, "electrons": "38 σ, 40 π, 12 δ", "spin": 0, "S²": 0.0, "highest_filled_level_eV": -4.58, "dipole_D": -7.4, "starts_tried": 5}, {"distance_Å": 2.6, "screening": -0.00022, "electrons": "38 σ, 40 π, 12 δ", "spin": 0, "S²": 0.0, "highest_filled_level_eV": -4.87, "dipole_D": -8.43, "starts_tried": 5}]}, "convergence_with_the_basis": [{"distance_Å": 0.5, "r²SCAN_eV": {"double_zeta": 2854.7, "triple_zeta": 2824.9, "quadruple_zeta": 2817.1}, "triple_over_quadruple_in_%": 0.3}, {"distance_Å": 1.0, "r²SCAN_eV": {"double_zeta": 257.4, "triple_zeta": 255.1, "quadruple_zeta": 254.3}, "triple_over_quadruple_in_%": 0.3}, {"distance_Å": 1.6, "r²SCAN_eV": {"double_zeta": 31.81, "triple_zeta": 31.56, "quadruple_zeta": 31.42}, "triple_over_quadruple_in_%": 0.4}, {"distance_Å": 2.2, "r²SCAN_eV": {"double_zeta": 2.076, "triple_zeta": 2.066, "quadruple_zeta": 2.048}, "triple_over_quadruple_in_%": 0.9}], "against_VASP": {"about": "How close VASP's PAW files can come. These are other runs than those above: r²SCAN without spin and with Fermi smearing of 0.3 eV, for the pair and its atoms, so that both codes treat spin and occupations alike. The values are free energies. VASP had its PBE-made files, a cubic box of 11 Å and the stated cutoff. Its error is against PySCF with all electrons, and includes those of its frozen cores, its overlapping spheres, its cutoff and its box, and that of PySCF's basis. The box's reached 3.5% in tests with Cs, at 3 eV. VASP's error is given as a percentage only where the all-electron repulsion is over 3 eV. A null is a run that didn't converge or finish, as VASP's may not where its spheres overlap far.", "values": [{"distance_Å": 1.0, "all_electrons_eV": 255.7, "VASP_eV": {"Rb_pv and I at 400 eV": 82.34, "Rb_sv and I at 400 eV": 167.0, "Rb_sv_GW and I_sv_GW at 900 eV": 290.4}, "error_in_%": {"Rb_pv and I at 400 eV": -67.8, "Rb_sv and I at 400 eV": -34.7, "Rb_sv_GW and I_sv_GW at 900 eV": 13.6}}, {"distance_Å": 1.1, "all_electrons_eV": 176.0, "VASP_eV": {"Rb_pv and I at 400 eV": 60.27, "Rb_sv and I at 400 eV": 126.0, "Rb_sv_GW and I_sv_GW at 900 eV": 197.6}, "error_in_%": {"Rb_pv and I at 400 eV": -65.8, "Rb_sv and I at 400 eV": -28.4, "Rb_sv_GW and I_sv_GW at 900 eV": 12.3}}, {"distance_Å": 1.2, "all_electrons_eV": 123.3, "VASP_eV": {"Rb_pv and I at 400 eV": 46.27, "Rb_sv and I at 400 eV": 97.24, "Rb_sv_GW and I_sv_GW at 900 eV": 133.1}, "error_in_%": {"Rb_pv and I at 400 eV": -62.5, "Rb_sv and I at 400 eV": -21.2, "Rb_sv_GW and I_sv_GW at 900 eV": 7.9}}, {"distance_Å": 1.3, "all_electrons_eV": 87.1, "VASP_eV": {"Rb_pv and I at 400 eV": 37.22, "Rb_sv and I at 400 eV": 75.25, "Rb_sv_GW and I_sv_GW at 900 eV": 90.03}, "error_in_%": {"Rb_pv and I at 400 eV": -57.3, "Rb_sv and I at 400 eV": -13.6, "Rb_sv_GW and I_sv_GW at 900 eV": 3.4}}, {"distance_Å": 1.4, "all_electrons_eV": 61.79, "VASP_eV": {"Rb_pv and I at 400 eV": 31.08, "Rb_sv and I at 400 eV": 57.25, "Rb_sv_GW and I_sv_GW at 900 eV": 62.23}, "error_in_%": {"Rb_pv and I at 400 eV": -49.7, "Rb_sv and I at 400 eV": -7.3, "Rb_sv_GW and I_sv_GW at 900 eV": 0.7}}, {"distance_Å": 1.5, "all_electrons_eV": 44.2, "VASP_eV": {"Rb_pv and I at 400 eV": 26.58, "Rb_sv and I at 400 eV": 42.75, "Rb_sv_GW and I_sv_GW at 900 eV": 44.09}, "error_in_%": {"Rb_pv and I at 400 eV": -39.9, "Rb_sv and I at 400 eV": -3.3, "Rb_sv_GW and I_sv_GW at 900 eV": -0.3}}, {"distance_Å": 1.6, "all_electrons_eV": 31.94, "VASP_eV": {"Rb_pv and I at 400 eV": 22.91, "Rb_sv and I at 400 eV": 31.65, "Rb_sv_GW and I_sv_GW at 900 eV": 31.83}, "error_in_%": {"Rb_pv and I at 400 eV": -28.3, "Rb_sv and I at 400 eV": -0.9, "Rb_sv_GW and I_sv_GW at 900 eV": -0.3}}, {"distance_Å": 1.8, "all_electrons_eV": 16.54, "VASP_eV": {"Rb_pv and I at 400 eV": 15.3, "Rb_sv and I at 400 eV": 16.76, "Rb_sv_GW and I_sv_GW at 900 eV": 16.55}, "error_in_%": {"Rb_pv and I at 400 eV": -7.5, "Rb_sv and I at 400 eV": 1.4, "Rb_sv_GW and I_sv_GW at 900 eV": 0.1}}, {"distance_Å": 2.0, "all_electrons_eV": 7.7, "VASP_eV": {"Rb_pv and I at 400 eV": 8.096, "Rb_sv and I at 400 eV": 7.892, "Rb_sv_GW and I_sv_GW at 900 eV": 7.75}, "error_in_%": {"Rb_pv and I at 400 eV": 5.2, "Rb_sv and I at 400 eV": 2.5, "Rb_sv_GW and I_sv_GW at 900 eV": 0.7}}, {"distance_Å": 2.2, "all_electrons_eV": 2.582, "VASP_eV": {"Rb_pv and I at 400 eV": 3.084, "Rb_sv and I at 400 eV": 2.717, "Rb_sv_GW and I_sv_GW at 900 eV": 2.648}}, {"distance_Å": 2.4, "all_electrons_eV": -0.308, "VASP_eV": {"Rb_pv and I at 400 eV": 0.044, "Rb_sv and I at 400 eV": -0.203, "Rb_sv_GW and I_sv_GW at 900 eV": -0.234}}]}, "run_times": ["a free atom's levels in PySCF, in r²SCAN and then Hartree–Fock, to choose its frozen core, 2 runs (1 atoms): 5 to 10 s each on 16 vCPUs (AMD EPYC).", "all-electron runs of a free atom in PySCF: a search of its configurations in r²SCAN, and then LDA, PBE0, ωB97M-V, Hartree–Fock, MP2 and CCSD(T), 2 runs (1 atoms): 30 to 57 s each on 16 vCPUs (AMD EPYC).", "all-electron runs of the pair at each distance in PySCF: a search of its configurations in r²SCAN, and then LDA, PBE0, ωB97M-V, Hartree–Fock, MP2 and CCSD(T) (2 atoms): 4,009 s on 32 vCPUs (AMD EPYC).", "a search of the pair's configurations, in all-electron Hartree–Fock in PySCF (2 atoms): 1,547 s on 16 vCPUs (AMD EPYC).", "all-electron r²SCAN single points without spin in PySCF, of the pair and its atoms (2 atoms): 148 s on 16 vCPUs (AMD EPYC)."]}